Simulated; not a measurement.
{"formula": "Ni9IrZn2", "space_group": "P4/mmm", "property": "magnetic moments under pressure", "method": {"name": "r²SCAN, from cells of slightly less and more volume with the shape and atoms relaxed, at 0 K", "program": "dft", "known_error": "In our tests of r²SCAN on three strongly magnetic metals, the net moment's fall with pressure was within 12% of the measured one in two of them, but three times too small in YFe₂, and in 29 crystals whose d ln m/d ln V was 1 or more, another meta-GGA found no magnetic order in half, and typically differed by a factor of two in the rest."}, "notes": ["The values leave out spin–orbit coupling.", "The remaining notes are on the crystal's structure and ground state.", "The magnetic orders were compared without spin–orbit coupling, which is strong on Ir, and can change which is lowest.", "r²SCAN can give a metal moments that are too large, or that the real one lacks, and can choose the wrong order."], "caution": "The crystal's structure or ground state is in some doubt; see the notes after the results.", "values": {"log_moment_slope_with_log_volume": 1.88, "hydrostatic_bulk_modulus_GPa": 204}, "structure": {"cell": {"a": 3.567, "c": 10.571}, "sites": [["Ni", "1a", 0, 0, 0], ["Ni", "2e", 0, 0.5, 0.5], ["Ni", "2g", 0, 0, 0.3347], ["Ni", "4i", 0, 0.5, 0.1691], ["Ir", "1c", 0.5, 0.5, 0], ["Zn", "2h", 0.5, 0.5, 0.3371]], "relaxed_in": "r²SCAN", "starting_structure": "a calculated one from the Alexandria database"}, "ground_state": {"method": "r²SCAN", "program": "dft", "energy_above_hull_meV_per_atom": 12, "magnetic_order": "ferromagnetic", "kind_of_order_is_decided_in_this_method": false}, "notes_on_the_results": {"notes": ["With 2% less and more volume (steps of 0.02 in ln V), and the shape and atoms relaxed, in the same magnetic order, the pressure changes by +4.30 and −3.88 GPa, which is a bulk modulus of 204 GPa. Each 1% of volume changes a by 0.32% and c by 0.36%.", "The integral of the spin density's size, which is 0.59 μB per atom, changes by −3.71% when squeezed and by +3.80% when stretched, so d ln m/d ln V is 1.88. The net moment changes by −0.200 and +0.206 μB per formula unit.", "The remaining notes are on the crystal's structure and ground state.", "The magnetic order is undecided, since the lowest states are too close to rank with confidence."]}, "run_times": {"this_property": ["r²SCAN relaxation in a fixed cell, 5 runs (12 atoms, 726 k-points, spin-polarised): from 16 s (3 steps) to 82 s (4 steps) on 16 vCPUs, summing to 4.7 min."]}}